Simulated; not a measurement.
{"formula": "CuHg2InS4", "space_group": "Pmn2_1", "property": "point defect", "of": {"defect": "In on Cu's site"}, "method": {"name": "r²SCAN supercell at one k-point, searched from several starting structures in PBEsol, corrected for its size, and set against HSE06's band edges", "program": "VASP 6.6.1, with our DFT code for the band edges and the permittivity, and pydefect 0.10.1 for the correction", "known_error": "This sort of defect wasn't checked systematically, but donors' levels deeper than 0.1 eV were 0.4 eV from measured ones on average, and anion vacancies' 0.6 eV; formation energies were 0.5 eV off for Schottky and Frenkel pairs, nearly all in halides, and a like calculation of neutral oxygen vacancies was 0.8 eV off; those tests had no host whose gap r²SCAN closes."}, "notes": ["Charges from +2 to 0 were calculated, in a supercell of 48 atoms whose images lie 9.7 Å apart. There, at one mean-value k-point, away from Γ, VASP relaxed eight defect structures with PBEsol, and then, with r²SCAN, the best at each charge that the defect held. A relaxation stops, often at its first step in the second functional, once it is predicted to gain under 4 meV more in the first or 8 meV in the second, and that gain is counted. One that runs out of steps may have up to 50 meV left. The size correction (after Kumagai and Oba) uses a static permittivity of 15.2 to 17.7 by axis, from our DFT code's perturbation theory with r²SCAN. That functional gives this crystal next to no gap, so the permittivity is a rough one, from a coarse k-mesh that avoids the points of high symmetry.", "The remaining notes are on the crystal's structure and ground state.", "r²SCAN puts Cu's and Ag's filled d levels too high, so such a compound's gap is typically 0.6 to 1.1 eV too narrow, and can close."], "caution": "Some of these results are doubtful; see the notes after them.", "values": {"host_band_gap_eV": 0.72, "stable_charges": [2, 1, 0], "further_charges_may_be_stable": true, "transition_levels": [{"charges": "+2/+1", "above_valence_band_eV": 0.71, "below_conduction_band_eV": 0.01, "kind": "shallow donor"}, {"charges": "+1/0", "above_valence_band_eV": 0.72, "below_conduction_band_eV": 0.0, "kind": "shallow donor"}], "formation_energy_with_fermi_level_at_valence_band_top_eV": {"+2": -0.86, "+1": -0.15, "0": 0.57}, "formation_energy_with_fermi_level_in_mid_gap_eV": -0.14, "growth_for_these_energies": {"favours_the_defect": "most", "chemical_potentials_from_elements_at_0_K_eV": {"In": -1.29, "Cu": -0.31}, "in_equilibrium_with": ["the phases into which the crystal would decompose, in its place", "elemental Hg", "solid HgS from the Materials Project", "solid CuInS₂ from the Materials Project", "solid HgIn₂S₄ from the Materials Project"]}, "opposite_growth": {"chemical_potentials_from_elements_at_0_K_eV": {"In": -1.72, "Cu": -0.45}, "in_equilibrium_with": ["the phases into which the crystal would decompose, in its place", "solid CuInS₂ from the Materials Project", "solid Cu₂InS₃ from Alexandria"], "adds_to_formation_energy_eV": 0.29}}, "structure": {"cell": {"a": 8.022, "b": 7.059, "c": 6.648}, "sites": [["Cu", "2a", 0, 0.1621, 0], ["Hg", "4b", 0.2488, 0.3318, 0.4942], ["In", "2a", 0, 0.8377, 0.4979], ["S", "2a", 0, 0.1577, 0.6538], ["S", "2a", 0, 0.8601, 0.1239], ["S", "4b", 0.2359, 0.3202, 0.1069]], "relaxed_in": "r²SCAN", "starting_structure": "a calculated one from the Alexandria database"}, "ground_state": {"method": "r²SCAN", "program": "our DFT code", "energy_above_hull_meV_per_atom": 15, "magnetic_order": "none"}, "notes_on_the_results": {"notes": ["Aligned by the mean electrostatic potential, HSE06's valence-band top lies 0.53 eV below r²SCAN's, and its conduction-band bottom 0.18 eV above r²SCAN's, whose gap is 0.01 eV with the supercell's settings. Since its bands meet or nearly do, r²SCAN's edges needn't be the same states as HSE06's, so whatever rests on them is rough. Spin–orbit coupling is left out, and may narrow that gap by up to a few tenths of an eV. Unless it is said below, a deep level stays put while those edges move, so its depth changes by that edge's shift.", "The level (+2/+1) is shallow: no deeper state of its electron was found by a search that began in PBEsol, and a hydrogen-like model with a calculated band mass of 0.071 free-electron masses binds it by roughly 0.014 eV. The level (+1/0) is shallow: no deeper state of its electron was found by a search that began in PBEsol, and a hydrogen-like model with a calculated band mass of 0.071 free-electron masses binds it by under 0.01 eV.", "At a charge of +2, it has 4 S at 2.48 Å, where Cu had 4 S at 2.30 Å.", "These energies put the crystal 15 meV per atom above its competing phases of other formulas, which is within the functional's error, so it is taken as level with them, which narrows the chemical potentials' range or fixes them.", "No run was made at a negative charge, since the search stops where PBEsol shows no level of the defect's own for more electrons, so such a state isn't ruled out.", "With the Fermi level less than 0.43 eV above the valence-band top its energy is below zero, so it would form until it had pushed the Fermi level back.", "With so narrow a gap in r²SCAN the bands are far from parabolic, so the band mass is rough, and so is a shallow level's depth. Only the nearest neighbours are listed, so longer bonds may be left out."]}, "run_times": {"this_property": ["Our DFT code, r²SCAN single point (16 atoms, 36 k-points): 11 s on 4 vCPUs (AMD EPYC 9R45).", "Our DFT code, HSE06 single point, 2 runs (16 atoms, 54 k-points): 1.8 to 2.6 min each on 16 vCPUs (AMD EPYC).", "Our DFT code, HSE06 single point with band energies (16 atoms, 54 k-points, bands at 4 k-points): 7.6 min on 16 vCPUs (AMD EPYC).", "Our DFT code, r²SCAN single point with band energies (16 atoms, 54 k-points, bands at 4 k-points): 28 s on 4 vCPUs (Intel Xeon 6975P-C).", "Our DFT code, r²SCAN DFPT permittivity and Born charges with their ground state (16 atoms, 36 k-points): 22 min on 4 vCPUs (AMD EPYC 9R45).", "Our DFT code, r²SCAN DFPT Γ-point phonons with their ground state (16 atoms, 36 k-points): 38 min on 16 vCPUs (AMD EPYC).", "pydefect, finite-size charge corrections, 5 runs: 2 to 3 s each on 4 vCPUs (AMD EPYC), summing to 11 s.", "Its runs, timed or not, include those on the perfect crystal, and any on an element, but not those behind its hull of competing phases."]}}